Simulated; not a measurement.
{"formula": "SrNiPtAl5", "space_group": "Imm2", "property": "Bader charges", "method": {"name": "r²SCAN, with Bader's analysis of the density", "program": "our DFT code", "known_error": "In our tests on over 100 crystals, our DFT code's and VASP's mean charges of an element differed by 0.01 e in the median, and by about 0.3 e at most, in perchlorates, where our DFT code's match a calculation with all the electrons."}, "notes": ["Sites are numbered by element in the order of the structure's list, and are given only where an element's atoms differ by 0.05 e or more.", "A Bader charge is not an oxidation state: in a salt it's usually smaller, and in an alloy it also counts how the atoms share the space.", "Our own script averages the atoms' charges, and gives any maximum of the density on a bond between two like atoms of a non-metal or metalloid to those atoms.", "Electrons between the atoms, as in an electride, count as an atom's unless the density has a maximum there.", "The values leave out spin–orbit coupling."], "values": {"mean_charges_e": {"Sr": 1.36, "Ni": -3.54, "Pt": -4.21, "Al": 1.28}, "charges_of_unlike_sites_e": {"Al1": 1.41, "Al2": 1.23, "Al3": 1.26}, "mean_basin_volumes_Å3": {"Sr": 18.8, "Ni": 30.4, "Pt": 38.4, "Al": 11.6}}, "structure": {"cell": {"a": 4.054, "b": 7.216, "c": 9.961}, "sites": [["Sr", "2a", 0, 0, 0], ["Ni", "2b", 0, 0.5, 0.2359], ["Pt", "2b", 0, 0.5, 0.7677], ["Al", "2b", 0, 0.5, 0.0092], ["Al", "4d", 0, 0.1824, 0.6631], ["Al", "4d", 0, 0.1965, 0.3401]], "relaxed_in": "r²SCAN", "starting_structure": "a calculated one from the Open Quantum Materials Database"}, "ground_state": {"method": "r²SCAN", "program": "our DFT code", "energy_above_hull_meV_per_atom": 26, "magnetic_order": "none"}, "run_times": {"this_property": ["Our DFT code, r²SCAN single point with Bader charges (8 atoms, 576 k-points): 33 s on 4 vCPUs (AMD EPYC)."]}}